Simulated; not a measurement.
{"formula": "CsCdAsS3", "space_group": "P2_1/c", "property": "Bader charges", "method": {"name": "r²SCAN+rVV10, with Bader's analysis of the density", "program": "our DFT code", "known_error": "In our tests on over 100 crystals, our DFT code's and VASP's mean charges of an element differed by 0.01 e in the median, and by about 0.3 e at most, in perchlorates, where our DFT code's match a calculation with all the electrons."}, "notes": ["A Bader charge is not an oxidation state: in a salt it's usually smaller, and in an alloy it also counts how the atoms share the space.", "Our own script averages the atoms' charges, and gives any maximum of the density on a bond between two like atoms of a non-metal or metalloid to those atoms.", "The remaining notes are on the crystal's structure and ground state.", "The gap in r²SCAN+rVV10 is typically 20 to 30% too narrow, by our tests."], "structure": {"cell": {"a": 10.201, "b": 6.622, "c": 13.987, "beta": 131.75}, "sites": [["Cs", "4e", 0.105, 0.201, 0.1792], ["Cd", "4e", 0.4852, 0.1812, 0.1446], ["As", "4e", 0.4043, 0.659, 0.0368], ["S", "4e", 0.2226, 0.0962, 0.4812], ["S", "4e", 0.2661, 0.6739, 0.3531], ["S", "4e", 0.34, 0.6379, 0.6343]], "relaxed_in": "r²SCAN+rVV10", "starting_structure": "a measured one from the Crystallography Open Database"}, "values": {"mean_charges_e": {"Cs": 0.84, "Cd": 0.9, "As": 0.78, "S": -0.84}, "mean_basin_volumes_Å3": {"Cs": 39.0, "Cd": 19.6, "As": 20.2, "S": 32.2}}, "ground_state": {"method": "r²SCAN+rVV10", "program": "our DFT code", "energy_above_hull_meV_per_atom": 0, "magnetic_order": "none"}, "run_times": {"this_property": ["Our DFT code, r²SCAN+rVV10 single point with Bader charges (24 atoms, 54 k-points): 30 s on 16 vCPUs (AMD EPYC)."]}}